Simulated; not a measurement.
{"formula": "Cd2Sn2SbP3", "space_group": "C2", "property": "point defect", "of": {"defect": "Al on Sn's site"}, "method": {"name": "r²SCAN+rVV10 supercell at one k-point, searched from several starting structures in PBEsol, corrected for its size, and set against HSE06's band edges", "program": "VASP 6.6.1, with our DFT code for the band edges and the permittivity, and pydefect 0.10.1 for the correction", "known_error": "Twenty-four acceptors' levels were 0.26 eV from measured ones on average, and mostly too deep; formation energies were 0.5 eV off for Schottky and Frenkel pairs, nearly all in halides, and a like calculation of neutral oxygen vacancies was 0.8 eV off."}, "notes": ["Only the nearest neighbours are listed, so longer bonds may be left out."], "caution": "Some of these results are doubtful; see the notes after them.", "structure": {"cell": {"a": 13.273, "b": 6.029, "c": 6.097, "beta": 116.65}, "sites": [["Cd", "4c", 0.1358, 0, 0.8632], ["Sn", "4c", 0.1286, 0.5332, 0.3909], ["Sb", "2a", 0, 0.2603, 0], ["P", "2b", 0, 0.7672, 0.5], ["P", "4c", 0.2505, 0.2739, 0.7393]], "relaxed_in": "r²SCAN+rVV10", "starting_structure": "a calculated one from the Open Quantum Materials Database"}, "values": {"host_band_gap_eV": 0.8, "stable_charges": [0, -1], "transition_levels": [{"charges": "0/-1", "above_valence_band_eV": 0.03, "below_conduction_band_eV": 0.78, "kind": "shallow acceptor"}], "formation_energy_with_fermi_level_at_valence_band_top_eV": {"0": 0.97, "-1": 1.0}, "formation_energy_with_fermi_level_in_mid_gap_eV": 0.6, "growth_for_these_energies": {"favours_the_defect": "most", "chemical_potentials_from_elements_at_0_K_eV": {"Al": -1.19, "Sn": 0.0}, "in_equilibrium_with": ["the phases into which the crystal would decompose, in its place", "solid CdSnP₂ from the Materials Project", "solid CdSnSb₂ from the Materials Project", "solid AlP from the Materials Project", "solid CdSb from the Materials Project"]}}, "ground_state": {"method": "r²SCAN+rVV10", "program": "our DFT code", "energy_above_hull_meV_per_atom": 25, "magnetic_order": "none"}, "notes_on_the_results": {"notes": ["Charges from +1 to −1 were calculated, in a supercell of 48 atoms whose images lie 11.3 Å apart. There, at one mean-value k-point, away from Γ, VASP relaxed ten defect structures with PBEsol, and then, with r²SCAN+rVV10, the best at each charge that the defect held. A relaxation stops, often at its first step in the second functional, once it is predicted to gain under 4 meV more in the first or 8 meV in the second, and that gain is counted. One that runs out of steps may have up to 50 meV left. The size correction (after Kumagai and Oba) uses a static permittivity of 13.3 to 14.7 by axis, from our DFT code's perturbation theory with r²SCAN. That functional gives this crystal a direct gap of only 0.48 eV, so the permittivity is a rough one, from a coarse k-mesh that avoids the points of high symmetry.", "Aligned by the mean electrostatic potential, HSE06's valence-band top lies 0.21 eV below r²SCAN+rVV10's, and its conduction-band bottom 0.14 eV above r²SCAN+rVV10's, whose gap is 0.45 eV with the supercell's settings. These values leave out spin–orbit coupling, which narrows the ground state's gap by 0.05 eV. Unless it is said below, a deep level stays put while those edges move, so its depth changes by that edge's shift.", "The level (0/−1) is shallow: no deeper state of its hole was found by a search that began in PBEsol, and a hydrogen-like model with a calculated band mass of 0.38 free-electron masses binds it by roughly 0.026 eV.", "At a charge of −1, it has 3 P at 2.36 to 2.39 Å and 1 Sb at 2.64 Å, where Sn had 3 P at 2.54 Å and 1 Sb at 2.77 Å.", "These energies put the crystal 25 meV per atom above its competing phases of other formulas, which is within the functional's error, so it is taken as level with them, which narrows the chemical potentials' range or fixes them.", "With the Fermi level at the valence-band top, the formation energy is 2.50 eV at a charge of +1. By these runs that charge is never stable, and in a larger cell the defect may not keep it.", "The remaining notes are on the crystal's structure and ground state.", "In r²SCAN+rVV10, a gap as narrow as this crystal's is often half the real one, or less."]}, "run_times": {"this_property": ["Our DFT code, r²SCAN single point, 2 runs (8 atoms): 21 s (50 k-points) and 29 s (200 k-points) on 4 vCPUs.", "Our DFT code, r²SCAN single point with band energies, 2 runs (8 atoms, 120 k-points): 11 s (bands at 5 k-points) and 71 s (bands at 180 k-points) on 4 vCPUs.", "Our DFT code, HSE06 single point with band energies (8 atoms, 75 k-points, bands at 1 k-point): 83 s on 16 vCPUs (AMD EPYC).", "Our DFT code, r²SCAN single point with band energies (8 atoms, 5×5×5 k-mesh, bands at 4 k-points): 10 s on 4 vCPUs (AMD EPYC 9R45).", "Our DFT code, r²SCAN DFPT permittivity and Born charges with their ground state (8 atoms, 48 k-points): 8.2 min on 4 vCPUs (Intel Xeon Platinum 8488C).", "Our DFT code, r²SCAN DFPT Γ-point phonons with their ground state (8 atoms, 48 k-points): 40 min on 4 vCPUs (Intel Xeon 6975P-C).", "pydefect, finite-size charge corrections, 9 runs: 2 s each on 4 vCPUs (AMD EPYC), summing to 18 s.", "Its runs, timed or not, include those on the perfect crystal, and any on an element, but not those behind its hull of competing phases."]}}